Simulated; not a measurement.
{"material": "amorphous SiO₂/largely crystalline HfO₂ with an oxide layer of 75% Ta and 25% Pr", "family": "dipole layers between amorphous silica and largely crystalline hafnia", "design": {"dopant": "Pr", "codopant": "Ta", "share": 75}, "added_cations_1e14_per_cm2": {"Pr": 1.81, "Ta": 5.44}, "method": "Learned potentials made this structure. NEP89 quenched the two films, and PET-MAD relaxed them, and then, with every mass set to 25 u, melted the middle of the stack at 5000 K, held it at 3200 K for 4.5 ps, cooled it to 1400 K in 9 ps and then to 100 K, and relaxed it. r²SCAN in our DFT code at 500 eV (PAW, Γ point, dipole correction) then relaxed it for up to 12 steps, towards 0.12 eV/Å. Atoms tagged 0 stayed where the potentials put them, and those tagged 2 moved as one body. The undoped stacks' and crystalline oxides' values were calculated beforehand in our DFT code, with the same PAW files. A threshold shift is the vacuum step of a blank, which is the same stack with a layer of HfO₂, less this stack's. The learned potential is poor for open 4f shells, so it melted La in place of Pr, and only the DFT relaxation tells the two apart. There Pr is trivalent, with its 4f electrons held in the core, so their levels are left out of the gap.", "check_against_measurements": "This method missed its check: for six elements, differences between mean shifts were 0.32 V off, where 0.25 was allowed and predicting no change gives 0.44. That supports a large change's direction, and not its size. The other quantities are unchecked. No measured shift was compared for Pr.", "limits": "There is no silicon channel, gate metal or fixed charge, and the layer was put at the interface by hand. The potentials have no explicit long-range electrostatics. PET-MAD's energies favour large dipoles more than r²SCAN's do, so it probably exaggerates differences between layers. The slab's free faces can set its gap. The melt's height is fixed by an assumed volume for each oxide, which the added thickness mostly repeats.", "note": "This is one small glass. Its step scatters from glass to glass by 0.6 to 1.2 V, depending on the layer, so only the mean of many is a prediction. A state's shares are as our DFT code divides it among the atoms, and another division would give other shares.", "caution": "Some of these results are doubtful; see the notes after them.", "zero_of_the_shifts": "The blank only adds HfO₂ to HfO₂, which should shift nothing, yet its vacuum step lies 0.26 ± 0.05 V from that of the stack with no layer, for an unknown cause. So the zero of these shifts is unsure by about that much, and those from the blank were mostly more negative than the measured ones. This layer's mean shift is negative from the blank and positive from the stack with no layer, so the calculation doesn't show which way it moves a threshold.", "threshold_shift_of_all_cells_V": {"mean": -0.26, "standard_error": 0.074, "cells": 127, "mean_from_the_stack_with_no_layer": 0.009}, "r2SCAN": {"vacuum_step_hafnia_less_silica_eV": -0.29, "slab_gap_eV": 3.801, "highest_filled_state_shares": {"O": 0.95, "Si": 0.0, "Hf": 0.05, "Ta": 0.0, "Pr": 0.0}, "lowest_empty_state_shares": {"O": 0.34, "Si": 0.02, "Hf": 0.02, "Ta": 0.61, "Pr": 0.01}, "threshold_shift_V": -0.506, "largest_force_left_eV_per_angstrom": 0.19, "dopants": {"Pr": {"effective_coordination_number": 5.05, "oxygen_bond_angstrom": 2.378, "share_of_its_oxygens_on_Si": 0.36, "share_of_its_oxygens_on_Hf": 0.45}, "Ta": {"effective_coordination_number": 4.84, "oxygen_bond_angstrom": 1.927, "share_of_its_oxygens_on_Si": 0.32, "share_of_its_oxygens_on_Hf": 0.54}}, "Si_O_Si_bridges": 39, "oxygens_on_one_Si": 18, "O_O_bonds": 0}, "structure_from_the_learned_potentials": {"cell_angstrom": [10.5, 10.5, 30.0], "elements": "O Si O O Si O O O Si O O O Si Si O O Si O O Si Si Si O O O O O O O Si Si O O Si O Si Si O Si O O O O O O O Si O O Si O Si O Si O Si O O O Si O O O Si O O Si Si O O O O O O Hf O O Hf O Hf O Hf O O Hf O O O O O O Hf O O Hf Hf O O Hf O Hf O O O O O O Hf Hf Hf O Hf O Hf Hf O Hf O O O O Hf O O O Hf Hf O O Hf O O O Hf O O Hf O O O Hf O O O O Ta Ta Ta O Pr Pr O O O Ta O O O O O O O O Ta O Ta O O O O", "tags": "11101001111001111000000001101101110011010000100011111010011010010000101122212222121121212211212111112211211111222112112211221221122212111222122111111111111111111111111111", "positions_angstrom": [[3.026, 8.133, 13.155], [8.246, 9.019, 17.46], [5.826, 5.96, 9.469], [5.727, 4.44, 7.528], [5.993, 8.44, 11.011], [9.86, 3.636, 6.129], [4.069, 10.345, 7.867], [7.272, 7.751, 10.309], [0.355, 8.604, 11.451], [7.036, 3.936, 9.972], [6.324, 9.979, 11.214], [3.89, 1.062, 5.525], [5.192, 7.603, 6.313], [6.195, 1.036, 10.988], [0.731, 5.427, 10.539], [3.081, 6.084, 9.534], [1.505, 6.479, 9.582], [2.062, 2.992, 5.877], [9.553, 6.292, 6.287], [6.739, 4.906, 8.686], [4.602, 10.347, 6.322], [10.162, 10.208, 6.754], [0.714, 2.523, 8.065], [4.682, 3.587, 5.44], [3.867, 2.398, 7.783], [3.58, 2.258, 16.617], [0.122, 4.62, 13.055], [0.279, 1.008, 5.957], [8.842, 2.226, 9.004], [8.448, 8.567, 9.582], [3.622, 2.554, 6.164], [1.254, 7.975, 10.221], [5.202, 1.545, 12.18], [3.415, 1.341, 19.798], [6.201, 0.14, 6.49], [4.479, 6.776, 9.156], [1.696, 7.497, 13.81], [0.335, 1.448, 10.581], [4.22, 1.172, 8.809], [3.344, 1.519, 10.167], [7.399, 4.626, 5.552], [4.439, 8.884, 5.615], [8.222, 4.952, 8.0], [5.248, 6.187, 5.518], [5.728, 1.282, 9.448], [1.017, 6.368, 7.994], [5.783, 4.693, 5.936], [9.318, 7.638, 8.622], [0.627, 3.232, 15.646], [10.015, 5.078, 11.57], [0.788, 9.986, 12.192], [0.609, 1.093, 12.142], [10.091, 1.732, 13.277], [8.778, 4.847, 6.453], [3.696, 0.174, 20.906], [7.301, 9.563, 6.992], [8.658, 9.953, 6.213], [5.539, 4.187, 15.524], [2.092, 6.021, 14.409], [10.303, 7.266, 7.378], [7.597, 1.771, 11.268], [10.142, 0.188, 8.309], [4.367, 7.405, 7.683], [8.244, 2.899, 10.32], [7.586, 9.566, 8.595], [0.325, 8.695, 6.724], [10.347, 1.604, 9.076], [0.586, 2.57, 6.449], [9.422, 3.63, 11.087], [6.732, 8.081, 6.59], [9.426, 9.05, 10.782], [4.676, 8.071, 10.156], [8.732, 9.392, 22.545], [5.233, 6.669, 22.744], [1.733, 8.144, 24.13], [7.24, 5.242, 20.779], [3.474, 1.748, 24.554], [10.479, 0.307, 23.024], [5.226, 4.14, 22.548], [10.479, 5.556, 23.031], [4.887, 7.234, 15.85], [5.235, 8.143, 24.135], [2.327, 0.707, 18.799], [0.712, 0.381, 16.68], [6.98, 0.305, 23.031], [4.763, 2.064, 19.23], [6.978, 1.745, 24.559], [6.854, 7.853, 20.647], [10.483, 9.439, 24.497], [1.73, 6.669, 22.742], [7.982, 3.795, 13.867], [8.572, 9.014, 20.447], [1.729, 1.42, 22.738], [10.227, 7.836, 20.848], [8.727, 2.892, 24.135], [10.442, 4.446, 17.494], [1.735, 4.937, 18.691], [5.154, 4.984, 18.741], [6.698, 1.133, 19.009], [5.237, 10.054, 18.747], [1.727, 2.891, 24.131], [6.986, 9.439, 24.507], [10.499, 2.776, 18.738], [2.803, 7.919, 17.446], [3.482, 6.999, 24.554], [2.018, 1.706, 12.61], [3.212, 5.446, 20.745], [6.907, 6.297, 19.082], [4.827, 8.86, 17.015], [0.346, 0.756, 18.544], [10.479, 1.744, 24.555], [3.48, 5.556, 23.029], [8.732, 6.67, 22.743], [4.737, 8.05, 14.086], [1.332, 8.836, 20.54], [8.729, 1.422, 22.742], [5.095, 8.936, 20.417], [6.631, 2.332, 17.427], [3.485, 9.442, 24.506], [10.484, 6.997, 24.558], [7.769, 2.339, 20.082], [8.718, 3.971, 20.408], [5.238, 9.39, 22.549], [5.23, 1.418, 22.745], [5.206, 7.496, 18.714], [8.734, 8.143, 24.132], [6.98, 5.555, 23.032], [6.942, 10.403, 20.821], [6.826, 9.185, 16.754], [3.48, 0.306, 23.028], [6.97, 4.188, 24.509], [1.736, 9.39, 22.544], [8.886, 4.978, 18.682], [5.227, 2.893, 24.134], [3.458, 5.056, 16.772], [0.0, 0.019, 20.702], [3.528, 6.231, 18.553], [8.721, 4.142, 22.551], [6.984, 6.995, 24.56], [1.727, 4.14, 22.548], [4.945, 3.361, 17.439], [10.472, 4.187, 24.505], [3.476, 4.19, 24.506], [1.305, 8.479, 15.048], [2.574, 2.576, 20.471], [0.832, 8.196, 16.886], [7.27, 5.062, 15.52], [3.666, 2.571, 11.878], [3.441, 3.358, 13.82], [6.644, 5.432, 12.23], [2.355, 1.123, 15.296], [4.267, 9.72, 15.275], [9.492, 8.758, 16.504], [4.647, 5.927, 13.619], [3.662, 4.941, 14.834], [5.954, 7.836, 12.486], [0.654, 9.071, 18.626], [8.776, 6.041, 11.647], [7.102, 5.974, 17.089], [0.055, 4.852, 20.929], [4.349, 4.109, 11.31], [7.263, 6.369, 14.296], [0.506, 7.513, 12.67], [9.83, 3.42, 14.238], [9.074, 4.405, 15.949], [1.819, 4.264, 20.47], [8.525, 10.352, 18.518], [3.199, 8.034, 20.227], [0.416, 6.434, 17.053], [8.278, 7.882, 18.648]]}, "structure_after_r2SCAN": {"cell_angstrom": [10.5, 10.5, 30.0], "elements": "O Si O O Si O O O Si O O O Si Si O O Si O O Si Si Si O O O O O O O Si Si O O Si O Si Si O Si O O O O O O O Si O O Si O Si O Si O Si O O O Si O O O Si O O Si Si O O O O O O Hf O O Hf O Hf O Hf O O Hf O O O O O O Hf O O Hf Hf O O Hf O Hf O O O O O O Hf Hf Hf O Hf O Hf Hf O Hf O O O O Hf O O O Hf Hf O O Hf O O O Hf O O Hf O O O Hf O O O O Ta Ta Ta O Pr Pr O O O Ta O O O O O O O O Ta O Ta O O O O", "tags": "11101001111001111000000001101101110011010000100011111010011010010000101122212222121121212211212111112211211111222112112211221221122212111222122111111111111111111111111111", "positions_angstrom": [[2.948, 7.955, 13.052], [8.025, 8.23, 17.254], [5.806, 5.927, 9.486], [5.727, 4.44, 7.528], [6.003, 8.395, 10.989], [9.86, 3.636, 6.129], [4.069, 10.345, 7.867], [7.252, 7.718, 10.237], [0.308, 8.498, 11.426], [7.026, 3.889, 9.935], [6.328, 9.926, 11.22], [3.89, 1.062, 5.525], [5.192, 7.603, 6.313], [6.184, 0.986, 10.993], [0.738, 5.361, 10.538], [3.087, 6.064, 9.526], [1.503, 6.422, 9.579], [2.062, 2.992, 5.877], [9.553, 6.292, 6.287], [6.739, 4.906, 8.686], [4.602, 10.347, 6.322], [10.162, 10.208, 6.754], [0.714, 2.523, 8.065], [4.682, 3.587, 5.44], [3.867, 2.398, 7.783], [3.299, 1.619, 16.473], [0.02, 4.504, 13.032], [0.279, 1.008, 5.957], [8.829, 2.186, 8.962], [8.434, 8.555, 9.568], [3.622, 2.554, 6.164], [1.222, 7.909, 10.205], [5.195, 1.476, 12.19], [3.138, 0.551, 19.572], [6.201, 0.14, 6.49], [4.479, 6.776, 9.156], [1.62, 7.367, 13.742], [0.371, 1.385, 10.55], [4.22, 1.172, 8.809], [3.31, 1.433, 10.145], [7.399, 4.626, 5.552], [4.439, 8.884, 5.615], [8.222, 4.952, 8.0], [5.248, 6.187, 5.518], [5.725, 1.257, 9.452], [1.017, 6.368, 7.994], [5.783, 4.693, 5.936], [9.318, 7.638, 8.622], [0.485, 2.875, 15.475], [9.979, 5.014, 11.534], [0.807, 9.847, 12.163], [0.63, 0.944, 12.075], [10.019, 1.502, 13.151], [8.778, 4.847, 6.453], [3.357, -0.688, 20.639], [7.301, 9.563, 6.992], [8.658, 9.953, 6.213], [5.351, 3.679, 15.354], [1.956, 5.904, 14.394], [10.303, 7.266, 7.378], [7.597, 1.713, 11.23], [10.142, 0.188, 8.309], [4.367, 7.405, 7.683], [8.226, 2.844, 10.281], [7.586, 9.566, 8.595], [0.325, 8.695, 6.724], [10.347, 1.604, 9.076], [0.586, 2.57, 6.449], [9.443, 3.557, 11.004], [6.732, 8.081, 6.59], [9.397, 9.018, 10.784], [4.667, 8.069, 10.145], [8.408, 8.498, 22.322], [4.908, 5.775, 22.521], [1.409, 7.249, 23.907], [6.937, 4.354, 20.577], [3.15, 0.854, 24.33], [10.155, -0.587, 22.8], [4.901, 3.246, 22.324], [10.155, 4.662, 22.807], [4.522, 6.488, 15.615], [4.91, 7.248, 23.911], [1.994, 0.008, 18.563], [0.059, 0.298, 16.606], [6.656, -0.589, 22.808], [4.507, 1.26, 19.026], [6.654, 0.851, 24.336], [6.63, 7.038, 20.476], [10.158, 8.544, 24.274], [1.406, 5.775, 22.519], [7.856, 3.592, 13.561], [8.326, 8.238, 20.227], [1.405, 0.525, 22.515], [10.006, 7.064, 20.52], [8.402, 1.998, 23.912], [10.24, 3.819, 17.343], [1.455, 4.28, 18.518], [4.925, 4.208, 18.607], [6.434, 0.374, 18.764], [4.978, 9.275, 18.545], [1.403, 1.997, 23.908], [6.661, 8.545, 24.284], [10.446, 2.224, 18.901], [2.537, 7.142, 17.343], [3.158, 6.105, 24.33], [2.012, 1.512, 12.629], [2.867, 4.548, 20.534], [6.676, 5.515, 18.947], [4.576, 8.086, 16.922], [-0.024, 0.159, 18.485], [10.155, 0.85, 24.332], [3.156, 4.662, 22.806], [8.407, 5.775, 22.52], [4.675, 7.634, 13.942], [1.1, 8.077, 20.292], [8.405, 0.528, 22.518], [4.877, 8.141, 20.227], [6.363, 1.596, 17.215], [3.16, 8.547, 24.282], [10.159, 6.102, 24.335], [7.783, 1.423, 19.713], [8.474, 3.16, 20.199], [4.913, 8.496, 22.326], [4.906, 0.524, 22.522], [4.966, 6.712, 18.583], [8.409, 7.249, 23.908], [6.655, 4.66, 22.809], [6.609, 9.6, 20.596], [6.587, 8.321, 16.56], [3.155, -0.589, 22.805], [6.646, 3.293, 24.285], [1.412, 8.496, 22.321], [8.616, 4.224, 18.497], [4.902, 1.999, 23.91], [3.241, 4.443, 16.662], [-0.321, -0.788, 20.526], [3.278, 5.443, 18.599], [8.397, 3.248, 22.327], [6.66, 6.101, 24.336], [1.403, 3.246, 22.325], [4.714, 2.687, 17.194], [10.148, 3.293, 24.281], [3.151, 3.296, 24.282], [1.202, 8.305, 15.035], [2.355, 1.758, 20.33], [0.664, 7.479, 16.719], [7.044, 4.57, 15.329], [3.654, 2.492, 11.874], [3.327, 3.303, 13.663], [6.536, 5.284, 12.096], [1.807, 0.7, 15.234], [4.153, 9.092, 15.285], [9.304, 8.041, 16.311], [4.486, 5.664, 13.319], [3.544, 4.823, 14.796], [5.976, 7.695, 12.416], [0.432, 8.466, 18.341], [8.73, 5.961, 11.556], [6.855, 5.344, 16.95], [-0.273, 4.133, 20.754], [4.414, 3.946, 11.188], [6.979, 6.036, 14.273], [0.403, 7.395, 12.637], [9.686, 3.184, 14.06], [8.808, 3.793, 15.793], [1.414, 3.363, 20.231], [8.247, 9.565, 18.31], [2.936, 7.181, 20.045], [0.146, 5.72, 16.807], [8.062, 7.108, 18.46]]}, "notes_on_the_results": {"known_limit": "Where our DFT code holds a lanthanide's 4f shell in the core, it uses pslibrary's PAW files with an added f projector. That projector was set by agreement with VASP, so a repeat in VASP isn't wholly independent. "}, "run_times": ["melt and quench of 2 cells with the learned potential PET-MAD, 64 runs (170 atoms): 3,091 to 5,997 s each on 4 vCPUs (AMD EPYC, Intel Xeon).", "r²SCAN relaxation in our DFT code, 128 runs (170 atoms): 136 to 836 s each on 16 vCPUs (AMD EPYC, Intel Xeon).", "HSE06 single point in our DFT code, 4 runs (170 atoms): 491 to 578 s each on 16 vCPUs (AMD EPYC)."]}